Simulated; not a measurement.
{"formula": "CaMg3Bi3", "space_group": "R-3", "property": "optical response and colour of a metal", "method": {"name": "r²SCAN+rVV10", "program": "dft", "known_error": "In our tests on 21 metals, its reflectance near 633 nm missed the measured one by 4 percentage points in the median, but by 19 to 28 in copper, TiN and AuAl₂, and in an earlier test by 38 in VN."}, "notes": ["The spectrum is that of independent particles, without local fields or spin–orbit coupling. The free electrons' damping isn't calculated, but taken as 0.1 eV. The transitions between bands are smeared by 0.1 eV, and their lifetimes, which would smooth peaks and dips, are left out.", "A reflectance is a flat surface's at normal incidence, and the colour is that of its mirror reflection in daylight. They and ε are means over polarisations. The film is free-standing and has that mean ε, and the sunlight is AM1.5G. The sphere is far smaller than the wavelength, and a value for a range is a mean over photon energy. The dip is the lowest clear local minimum from 390 to 750 nm, and its place is only rough.", "The lowest plasmon is taken as the first energy at which ε₁ rises through zero with an ε₂ under 2, or under 5 if that zero is sharp. The strongest peak of energy loss can lie far higher. Over 8 eV ε₁ often grazes zero, so the plasmon can be many eV wide, and another zero could have counted. Its energy hasn't been tested against measurement."], "structure": {"cell": {"a": 8.201, "c": 22.404}, "sites": [["Ca", "6c", 0, 0, 0.1662], ["Mg", "18f", -0.0003, 0.336, 0.3773], ["Bi", "18f", -0.0008, 0.3268, 0.5772]], "relaxed_in": "r²SCAN+rVV10", "starting_structure": "a calculated one from the Alexandria database"}, "values": {"unscreened_plasma_energy_of_free_electrons_eV": 2.41, "least_unscreened_plasma_energy_over_polarisations_eV": 2.25, "polarisation_of_plasmon_and_onset": "along c", "lowest_plasmon_eV": 12.44, "interband_onset_eV": null, "reflectance_percent": {"450 nm": 40, "550 nm": 29, "633 nm": 20, "650 nm": 20}, "permittivity_at_633_nm": {"ε1": 6.5, "ε2": 1.4}, "dip_in_reflectance": {"wavelength_nm": 740, "reflectance_percent": 18}, "interband_ε2": {"0.5 eV": 14, "0.75 eV": 11, "1 eV": 8.8, "1.25 eV": 6.5, "1.5 eV": 3.9, "2 eV": 1.0, "3 eV": 16, "5 eV": 8.7}, "colour_CIELAB": {"L*": 60, "a*": -4, "b*": -16, "C*": 16}, "sunlight_absorbed_by_an_opaque_piece_percent": 67, "daylight_through_a_10_nm_film_percent": 70, "width_of_hyperbolic_range_eV": 0.0, "absorption_of_a_small_sphere_in_water_um2_per_um3": {"400 to 700 nm": 3.5, "700 to 1350 nm": 10}, "mean_interband_ε2_from_800_to_2500_nm": 8.7}, "ground_state": {"method": "r²SCAN+rVV10", "program": "dft", "energy_above_hull_meV_per_atom": 107, "magnetic_order": "none"}, "notes_on_the_results": {"notes": ["The free electrons' plasma energy is 2.41 eV (2.2 across c and 2.7 along c). The plasmon is given for light polarised along c, where the crystal conducts best. That polarisation's ε₁ first rises through zero at 0.93 eV, but with an ε₂ of 8.4 that is too damped to count as a plasmon. The lowest zero that is sharp, or has little loss, is the plasmon at 12.44 eV.", "Up to 8 eV, the mean ε₂ of the transitions between bands has a local peak of 21 at 3.3 eV. For light polarised along c, the ε₂ of the transitions between bands is already over 1 at 0.3 eV, the lowest energy that is looked at, so no onset is given. A clear window, in which it stays under 1 just above the plasmon, is looked for only where the plasmon lies under 5 eV.", "Between 0.5 and 5 eV, a small sphere of it in water absorbs with its most prominent peak at 1.31 eV, where its cross-section for each volume is 13 μm² per μm³ and ε is 1.4 + 5.5i for the polarisation that absorbs most. By 5 eV that cross-section has risen further, to 60. The sphere's plasmon needs ε₁ near −3.5 and a small ε₂.", "From 3.86 eV to 4.03 eV, ε₁ is negative for one polarisation and positive for another, and that is the widest of several such stretches. But to count as hyperbolic it has to be larger in size than ε₂ in both, and no such range is 0.05 eV wide. Within that stretch it comes nearest at 3.96 eV, where ε is 1.1 + 16i across c and −1.0 + 15i along c.", "The remaining notes are on the crystal's structure and ground state.", "Spin–orbit coupling takes the ground state's density of states at the Fermi level from 0.49 to 0.32 per eV per atom."]}, "run_times": {"this_property": ["r²SCAN+rVV10 single point with independent-particle optics (14 atoms, 162 k-points, 81-point k-mesh for the optics, 213 bands, k·p interpolation between the k-points): 39 s on 16 vCPUs (AMD EPYC)."]}}